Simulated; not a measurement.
{"formula": "Ba(NH3)2(BH4)2", "space_group": "Pnc2", "property": "one free layer's structure and bands, and the energy to peel it off the crystal", "method": {"name": "r²SCAN+rVV10, with HSE06 for the gap that is marked so", "program": "dft", "known_error": "In our tests its exfoliation energies lay within the wide scatter of measurements for three crystals and 35% under the one measurement for a fourth, the gaps of 11 monolayers were on average a fifth narrower than tunnelling spectra give on a substrate (which itself narrows them), and the ionisation energies of three dichalcogenides were within 0.15 eV of the usual values on a substrate, so that with the narrow gaps their affinities came out 0.4 to 0.6 eV too large, while wide-gap BN's ionisation energy was 1.5 eV too small. Those tests were all without HSE06."}, "notes": ["Energies are for each Å² that the layer has in the crystal.", "The layers touch through hydrogen atoms and may be held by hydrogen bonds, which hold none of the crystals in our tests.", "X lies along the layer's a, and Y along its b.", "The layer's values leave out spin–orbit coupling.", "The shortest contact between the crystal's layers is H–H.", "The layer was relaxed with about 14 Å of vacuum between its images, keeping its symmetry, and wasn't tested for distortions or unstable vibrations. Its cell is converged to about 0.3% by its stress, with any steps made between relaxations in fixed cells.", "The space group and the ground state are the bulk crystal's, as are the sizes of the errors in the later notes, though their warnings about the method hold for the layer too.", "The remaining notes are on the crystal's structure and ground state.", "The gap in r²SCAN+rVV10 is typically 20 to 30% too narrow, by our tests."], "caution": "Some of these results are doubtful; see the notes after them.", "values": {"exfoliation_energy_meV_per_Å2": 16.0, "exfoliation_energy_meV_per_atom": 23, "layer_band_gap_eV": 6.06, "layer_gap_is_direct": null, "layer_least_direct_gap_eV": 6.07, "layer_least_direct_gap_at": "Γ", "layer_band_gap_hse06_eV": 6.58, "layer_ionisation_energy_eV": 6.9, "layer_electron_affinity_eV": 0.84, "layer_magnetic_order": "none", "layer_thickness_between_outermost_nuclei_Å": 6.18, "layer_strain_when_freed_percent": {"least": -5.2, "greatest": 1.5}, "layer_spacing_in_the_crystal_Å": 6.65, "shortest_contact_between_layers_Å": 1.98}, "structure": {"free_layer": {"layer_group_in_its_standard_setting": "pman", "cell": {"a": 6.255, "b": 8.384, "gamma": 90.0}, "columns": ["element", "x", "y", "height_Å"], "atoms": [["Ba", 0.0, 0.0, 0.0], ["Ba", 0.5, 0.5, 0.0], ["B", 0.25, 0.25, -1.548], ["B", 0.25, 0.75, -1.548], ["B", 0.75, 0.25, 1.548], ["B", 0.75, 0.75, 1.548], ["N", 0.7002, 0.0, -2.205], ["N", 0.7998, 0.5, -2.205], ["N", 0.2002, 0.5, 2.205], ["N", 0.2998, 0.0, 2.205], ["H", 0.7211, 0.5, -3.092], ["H", 0.7789, 0.0, -3.092], ["H", 0.1368, 0.1659, -2.246], ["H", 0.1368, 0.8341, -2.246], ["H", 0.3632, 0.3341, -2.246], ["H", 0.3632, 0.6659, -2.246], ["H", 0.6003, 0.0958, -2.21], ["H", 0.6003, 0.9042, -2.21], ["H", 0.8997, 0.4042, -2.21], ["H", 0.8997, 0.5958, -2.21], ["H", 0.1385, 0.3334, -0.819], ["H", 0.1385, 0.6666, -0.819], ["H", 0.3615, 0.1666, -0.819], ["H", 0.3615, 0.8334, -0.819], ["H", 0.6385, 0.1666, 0.819], ["H", 0.6385, 0.8334, 0.819], ["H", 0.8615, 0.3334, 0.819], ["H", 0.8615, 0.6666, 0.819], ["H", 0.1003, 0.4042, 2.21], ["H", 0.1003, 0.5958, 2.21], ["H", 0.3997, 0.0958, 2.21], ["H", 0.3997, 0.9042, 2.21], ["H", 0.6368, 0.3341, 2.246], ["H", 0.6368, 0.6659, 2.246], ["H", 0.8632, 0.1659, 2.246], ["H", 0.8632, 0.8341, 2.246], ["H", 0.2211, 0.0, 3.092], ["H", 0.2789, 0.5, 3.092]], "relaxed_in": "r²SCAN+rVV10"}, "bulk_crystal": {"cell": {"a": 6.652, "b": 6.598, "c": 8.256}, "sites": [["Ba", "2a", 0, 0, 0.0142], ["B", "4c", 0.2265, 0.2538, 0.2597], ["N", "4c", 0.3136, 0.6999, 0.0123], ["H", "4c", 0.1187, 0.1458, 0.6699], ["H", "4c", 0.1164, 0.1536, 0.3486], ["H", "4c", 0.2667, 0.5661, 0.964], ["H", "4c", 0.333, 0.1393, 0.1818], ["H", "4c", 0.3293, 0.1305, 0.8404], ["H", "4c", 0.3646, 0.6649, 0.125], ["H", "4c", 0.4387, 0.7596, 0.449]], "relaxed_in": "r²SCAN+rVV10", "starting_structure": "a measured one from the Crystallography Open Database"}}, "ground_state": {"method": "r²SCAN+rVV10", "program": "dft", "energy_above_hull_meV_per_atom": 2, "magnetic_order": "none"}, "notes_on_the_results": {"notes": ["The layer changes its shape when it's freed, with atoms moving by up to 0.6 Å.", "The layer's gap comes out indirect, with its valence top at a point 0.4 of the way from Γ to X and its conduction bottom at Γ, but by under 0.1 eV, too little for the method to settle.", "In HSE06, by the DFT code, at the same positions and without spin–orbit coupling, the layer's gap is 6.58 eV, direct or nearly so. The crystal's gap in HSE06 is 6.96 eV.", "The lowest empty level lies so near the vacuum's that it may be a diffuse state, which spreads out from the layer's faces. Its depth, and so the gap and the affinity, can depend much on the functional."]}, "run_times": {"this_property": ["r²SCAN+rVV10 single point, 10 runs (38 atoms): from 8 s to 14 s (both of those: 48 k-points) on 16 vCPUs (AMD EPYC), summing to 1.9 min.", "r²SCAN+rVV10 relaxation in a fixed cell, 9 runs (38 atoms): from 16 s (12 k-points, cell with vacuum, 5 steps) to 45 s (48 k-points, 15 steps) on 16 vCPUs (AMD EPYC), summing to 3.5 min.", "r²SCAN+rVV10 single point with band energies, 2 runs (38 atoms, 12 k-points, cell with vacuum): 12 s (bands at 11 k-points) and 23 s (bands at 40 k-points) on 16 vCPUs (AMD EPYC).", "HSE06 single point with band energies (38 atoms, 9 k-points, bands at 3 k-points, cell with vacuum): 19 s on 32 vCPUs (AMD EPYC).", "HSE06 single point (38 atoms, 3×3×3 k-mesh): 16 s on 16 vCPUs (AMD EPYC).", "Together these used 1.8 vCPU-hours."]}}